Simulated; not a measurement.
{"formula": "MoCo2Ru", "space_group": "P4/mmm", "property": "magnetic moments under pressure", "method": {"name": "r²SCAN, from cells of slightly less and more volume with the shape and atoms relaxed, at 0 K", "program": "dft", "known_error": "In our tests of r²SCAN on three strongly magnetic metals, the net moment's fall with pressure was within 12% of the measured one in two of them, but three times too small in YFe₂, and in 29 crystals whose d ln m/d ln V was 1 or more, another meta-GGA found no magnetic order in half, and typically differed by a factor of two in the rest."}, "notes": ["The remaining notes are on the crystal's structure and ground state.", "r²SCAN puts the magnetic metals Cr, Fe and Co too low in energy beside many of their compounds, so one that has been made can seem unstable, most of all where that element is among its competing phases.", "r²SCAN can give a metal moments that are too large, or that the real one lacks, and can choose the wrong order."], "structure": {"cell": {"a": 3.691, "c": 3.674}, "sites": [["Mo", "1a", 0, 0, 0], ["Co", "2e", 0, 0.5, 0.5], ["Ru", "1c", 0.5, 0.5, 0]], "relaxed_in": "r²SCAN", "starting_structure": "a calculated one from the Alexandria database"}, "values": {"log_moment_slope_with_log_volume": 3.8, "hydrostatic_bulk_modulus_GPa": 218}, "ground_state": {"method": "r²SCAN", "program": "dft", "energy_above_hull_meV_per_atom": 136, "magnetic_order": "antiferromagnetic"}, "notes_on_the_results": {"notes": ["With 2% less and more volume (steps of 0.02 in ln V), and the shape and atoms relaxed, in the same magnetic order, the pressure changes by +4.58 and −4.14 GPa, which is a bulk modulus of 218 GPa. Each 1% of volume changes a by 0.36% and c by 0.28%.", "The integral of the spin density's size, which is 0.75 μB per atom, changes by −7.95% when squeezed and by +7.24% when stretched, so d ln m/d ln V is 3.80."]}, "run_times": {"this_property": ["r²SCAN relaxation in a fixed cell, 7 runs (4 atoms, 4,056 k-points, spin-polarised, 1 step): 16 to 45 s each on 16 vCPUs (Intel Xeon), summing to 3.3 min."]}}